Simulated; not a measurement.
{"step": "Si2Cl6* → SiCl2SiCl3* + Cl*", "covered_by": "Si*, 12 in the cell, or 8.9 a nm²", "face": "Mo₃Si(110)", "about": "Part of a network of reactions for the thermal atomic layer deposition of Mo3Si on itself. The slab was cut from the crystal at rev-vdW-DF2's lattice (a = 4.891 Å), and is 6.7 Å thick, with its lowest 44% of atoms held and Si outermost. In rev-vdW-DF2 it had the lowest surface energy of 15 endings of 5 low-index faces that aren't polar, each in its smallest cell, at chemical potentials midway between those of the film's equilibria with its two neighbouring solids. In rev-vdW-DF2's tests of this slab with Cl, CO and an adatom, a finer k-mesh than the energies' moved an energy of adsorption by up to 0.008 eV (0.5%), a wider cell (where the site was the same) by 0.005 eV (0.3%), and more held layers by 0.05 eV (3.1%), where the percentages are of those energies' mean size.", "method": "Plane-wave PAW DFT in our DFT code. rev-vdW-DF2 made the structures and vibrations, from starts that learned potentials proposed, and r²SCAN+rVV10, optB88-vdW and RPBE are single points on those structures. optB88-vdW is close kin to rev-vdW-DF2, so their agreement shows little. RPBE has no dispersion, so it binds large fragments too weakly, to the slab and to each other. A star marks what is adsorbed. Energies are electronic, with no zero-point energy unless they say so. PET-MAD ran with D3 dispersion. The slab is Mo48Si24, with its lowest 32 atoms held, in a cell of 1.35 nm² by 27.5 Å, with a dipole correction. Its k-mesh is 2×2 shifted for structures and 3×3 shifted for energies, which are extrapolated from a Gaussian smearing of 0.2 eV. Each energy had a search for lower electronic states. rev-vdW-DF2's also tested for a magnet, and the other methods have spin only where it found one. In a bond or a structure the slab's atoms are marked (s) and the layer's (l), and z is from the slab's highest atom under the layer alone. Atoms count as bonded within 1.22 times the sum of their covalent radii plus 0.1 Å, and hollows of different stacking aren't told apart. Wavenumbers are with the slab held still, so by the reduced mass the stretch of a bond to one of its atoms is too low, by up to about half where that atom is much the lighter. The layer is held still too, so the stretch of a heavy atom's bond to one of its light atoms can be several times too low. The layer serves as the surface. Its atoms stay near their places in the lowest arrangement found in which all touch the slab, and none of the slab's moves by over about 1.8 Å. Each energy is taken against that layer alone. Whatever the equation names is added to the whole layer. Whether such a layer would form, or last at a process's temperature, isn't tested here. Each reactant and product is at its lowest found, in a cell of its own with the whole layer. But Si2Cl6* was sought by landing the free molecule, so a lower form may lie behind a barrier. A path may pass through such a form, and the values still count from the given one.", "the_layer_alone_in_rev-vdW-DF2": {"copies_by_their_bonds": {"Si to 3 Mo and 2 Si": 6, "Si to 2 Mo and 2 Si": 4, "Si to 3 Mo and 1 Si": 2}, "contacts_of_bonding_length_between_copies": {"Si–Si": 9}}, "search": "The learned potential PET-MAD began 18 scans and 40 guesses with the bonds half made, and refined the lowest. DFT tried 2 of its lowest paths, and a lower one may exist. Moves between sites are taken to be faster than the step.", "known_errors": ["Against 15 barriers of small molecules on Ru, Rh, Ir and NiAl, derived from measurements (three are those of functionals that match molecular beams, one of them RPBE), the mean absolute error was 0.41 eV (46% of the mean size) in rev-vdW-DF2, 0.50 (55%) in r²SCAN+rVV10, 0.35 (39%) in optB88-vdW and 0.16 (18%) in RPBE. On average rev-vdW-DF2 put the 7 from the gas 0.56 eV (77%) too low, the 5 splittings on the surface 0.29 eV (31%) too low and the 3 recombinations 0.28 eV (22%) too high. In rev-vdW-DF2, 29 differences between them of over 0.2 eV (0.87 on average) were 58% off, and 86% had the right sign. So rev-vdW-DF2 missed our pass mark (0.2 eV and 25%, with differences under 50% off and 85% right in sign). RPBE met it. Trends between faces are barely tested. No measured case had a halogen, a precursor or a large ligand, or was on Mo or a silicide.", "That check is of clean faces. Among spectators only two values were checked, water's binding among O on Ru and CO's barrier to burning among O on Rh (with 0.44 of a layer, against the measured 0.5), and the mean absolute error was 0.18 eV (20% of the mean size) in rev-vdW-DF2, 0.33 (37%) in r²SCAN+rVV10, 0.18 (21%) in optB88-vdW and 0.27 (30%) in RPBE. These are too few for a pass.", "A lower arrangement may exist. A fragment that is no step's reactant has seldom had such a start.", "Of 161 random states and tops on covered faces, a search twice as long from another seed found one lower by over 0.1 eV for 29 (18%), by 1.12 eV at most, and only a higher one for 25. It found one for 1 of the 2 that had none.", "In 14 random cases with no spin in the narrower cells, VASP's r²SCAN+rVV10 gave the saddles' heights over their two ends within 0.008 eV of this program's on average (1.0% of their mean size), and 0.04 eV at worst."], "outcome": "The top is a saddle that was converged on DFT's forces, with a negative curvature along its mode. DFT relaxations from its two sides gave the structures before and after it. Those could stop at 0.05 eV/Å, so either may be a shelf and no true minimum. The saddle's mode hardly changes the reacting Si–Cl distance, so it's mainly another motion, such as a turn, a slide or an approach to the slab.", "top_above_the_reactants_eV": {"covered": {"rev-vdW-DF2": 0.51, "r²SCAN+rVV10": 0.6, "optB88-vdW": 0.55, "RPBE": 0.81, "range": "0.30 eV, 49% of their mean size (0.09 eV without RPBE)"}, "clean": {"rev-vdW-DF2": 0.02, "r²SCAN+rVV10": 0.07, "optB88-vdW": 0.05, "RPBE": 0.13}}, "top_above_the_free_molecule_eV": {"covered": {"rev-vdW-DF2": -0.1, "r²SCAN+rVV10": -0.02, "optB88-vdW": -0.24, "RPBE": 1.23, "range": "1.47 eV, 370% of their mean size (0.22 eV without RPBE)", "signs": "differ, but only by RPBE's"}, "clean": {"rev-vdW-DF2": -0.63, "r²SCAN+rVV10": -0.64, "optB88-vdW": -0.69, "RPBE": 1.06}}, "rise_of_the_top_from_the_clean_face_eV": {"rev-vdW-DF2": 0.53, "r²SCAN+rVV10": 0.63, "optB88-vdW": 0.45, "RPBE": 0.17, "range": "0.46 eV, 103% of their mean size (0.18 eV without RPBE)", "signs": "agree"}, "rates": {"about": "By transition-state theory, at kT/h over the highest in free energy of the top and the two sides, with no tunnelling, diffusion or count of equivalent paths. Where two fragments meet, a constant is per site, and is to be multiplied by both coverages. The adsorbate's atoms vibrate harmonically on a rigid slab, with imaginary modes and those under 50 cm⁻¹ raised to that, which understates the entropy of what is loosely bound. They leave out the layer's own vibrations and the entropy of its arrangements. The products apart have no energy here, so no rise to them is counted.", "°C": [200, 300, 400], "forward": {"rev-vdW-DF2_zero_point_change_to_the_top_eV": -0.02, "rev-vdW-DF2_prefactor_over_the_top_at_300_°C_per_s": "1.1e+12", "log10_rate_constant_per_s": {"rev-vdW-DF2": [6.9, 7.8, 8.4], "r²SCAN+rVV10": [5.9, 7.0, 7.8], "optB88-vdW": [6.4, 7.4, 8.1], "RPBE": [3.7, 5.2, 6.2], "range": [3.2, 2.6, 2.2], "range_without_RPBE": [1.0, 0.8, 0.6]}}, "from_the_gas": {"about": "Of an ideal gas that is trapped at every collision, and then either leaves or takes this step, on 15 sites a nm².", "collisions_per_site_and_s_at_10_Pa": [4900.0, 4500.0, 4100.0], "log10_chance_per_collision": {"rev-vdW-DF2": [-4.4, -4.4, -4.4], "r²SCAN+rVV10": [-5.3, -5.1, -5.0], "optB88-vdW": [-3.0, -3.2, -3.3], "RPBE": [-18.5, -16.1, -14.3], "range": [15.5, 12.9, 11.0], "range_without_RPBE": [2.3, 1.9, 1.7]}}}, "in_rev-vdW-DF2": {"apart": {"Si2Cl6*": "no bond to the slab", "Cl*": "Cl to 1 Si"}, "along_the_path": {"before": {"eV_against_the_top_on_the_structures_mesh": -0.41, "parting_Si2–Cl3_Å": 2.05, "bonded": "no bond to the slab"}, "top": {"eV_against_the_top_on_the_structures_mesh": 0.0, "parting_Si2–Cl3_Å": 2.15, "bonded": "Si to 1 Si"}, "after": {"eV_against_the_top_on_the_structures_mesh": -0.92, "parting_Si2–Cl3_Å": 3.51, "bonded": "Si to 1 Si; Cl to 1 Si"}}, "at_the_top": {"bonds_to_the_slab_Å": {"Si2–Si(l)": [2.69]}, "own_bonds_Å": {"Cl1–Si2": 2.17, "Si2–Cl3": 2.15, "Si2–Cl4": 2.11, "Si2–Si5": 2.36, "Si5–Cl6": 2.04, "Si5–Cl7": 2.06, "Si5–Cl8": 2.07}, "bader_charge_e": -0.35, "bader_charges_e": {"Cl1": -0.7, "Si2": 1.91, "Cl3": -0.71, "Cl4": -0.71, "Si5": 2.04, "Cl6": -0.71, "Cl7": -0.73, "Cl8": -0.75}, "work_function_eV": {"the_layer_alone": 4.97, "with_it": 5.68}, "wavenumbers_cm-1": "56i 18 24 28 31 51 69 84 91 110 124 129 174 177 184 222 228 287 374 444 457 532 542 570", "structure_Å": "Cl1 0.00 0.00 3.80; Si2 -0.18 -2.12 4.18; Cl3 -1.52 -3.78 3.91; Cl4 -0.78 -1.79 6.18; Si5 1.98 -3.01 4.51; Cl6 2.21 -3.82 6.38; Cl7 3.40 -1.53 4.27; Cl8 2.41 -4.51 3.15; Si(l) -0.28 -2.23 1.50"}}, "notes": ["Si2Cl6* is bound differently on the clean face (Cl to 1 Mo (×3)), so the two faces' values are of unlike states.", "Si2Cl6* is taken as it lands from the gas, with no full bond from its Si to the slab. A form with one may be much lower, and may be the one in which it lands on another face.", "On the clean face, the reactants are still whole on both sides of the saddle, so it only changes how they're bound.", "The two faces' tops are bound in unlike ways, so their difference includes a change of path.", "In RPBE the reactant lies above the free molecule at this structure, so barriers and rates from that state mean little there."], "run_times": ["a search for a fragment's layers with the learned potential PET-MAD (104 atoms): 2,033 s on 16 vCPUs (AMD EPYC).", "anneals by molecular dynamics, and relaxations with a learned potential, and not DFT (84 atoms): 94 s on one shared H100.", "relaxations with a learned potential, and not DFT (84 atoms): 1 s on one shared H100.", "rev-vdW-DF2 relaxation of a slab in our DFT code, 4 runs (84 atoms): 54 to 101 s each on 16 vCPUs (AMD EPYC).", "rev-vdW-DF2 single point on a slab in our DFT code, with a search for lower electronic states, 4 runs (84 to 92 atoms): 39 to 488 s each on 16 vCPUs (AMD EPYC, Intel Xeon).", "a search for a fragment's poses with the learned potential PET-MAD (92 atoms): 624 s on 16 vCPUs (Intel Xeon).", "a search for a step's saddles with the learned potential PET-MAD (92 atoms): 1,790 s on 16 vCPUs (Intel Xeon).", "rev-vdW-DF2 search for a saddle and its ends in our DFT code, with the learned potential PET-MAD choosing the steps (92 atoms): 958 s on 16 vCPUs (Intel Xeon).", "r²SCAN+rVV10 single point on a slab in our DFT code, with a search for lower electronic states, 2 runs (84 to 92 atoms): 170 to 598 s each on 16 vCPUs (AMD EPYC, Intel Xeon).", "optB88-vdW single point on a slab in our DFT code, with a search for lower electronic states, 2 runs (84 to 92 atoms): 51 to 105 s each on 16 vCPUs (AMD EPYC, Intel Xeon).", "RPBE single point on a slab in our DFT code, with a search for lower electronic states, 2 runs (84 to 92 atoms): 39 to 49 s each on 16 vCPUs (AMD EPYC).", "rev-vdW-DF2 force constants of an adsorbate by finite differences in our DFT code, 2 runs (92 atoms): 570 to 575 s each on 16 vCPUs (Intel Xeon)."]}